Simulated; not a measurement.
{"material": "Hf0.5Zr0.5O2 with Mg on 6.25% of the cation sites and compensating vacancies on 3.12% of the O sites, as a (111) film at -2% biaxial strain", "wanted": "its permittivity, stiffness and piezoelectric constants", "series": ["Hf0.5Zr0.5O2 with n Mg on cation sites and n anion vacancies, in a cell of 32 formula units, as a (111) film at -2% strain: the number n changes", "Hf0.5Zr0.5O2 with 2 X on cation sites and 2 anion vacancies, in a cell of 32 formula units, as a (111) film at -2% strain: the element X changes", "Hf0.5Zr0.5O2 with 2 Mg on cation sites and 2 anion vacancies, in a cell of 32 formula units, as a (111) film: the strain changes", "Fluorite oxides with 2 Mg on cation sites and 2 anion vacancies, in a cell of 32 formula units, as a (111) film at -2% strain: the host changes"], "method": "Plane-wave PAW DFT in our DFT code, at 0 K, in a neutral periodic cell of 32 formula units, Hf15Zr15Mg2O62, with a smooth cutoff centred at 570 eV (510 in HSE06). Structures were searched with the learned potential PET-MAD, and relaxed on the forces of r²SCAN+rVV10. The cations are in one fixed quasi-random arrangement. Vacancies and guest anions are on the lowest sites that a search of each stress-free phase found. The search for the tetragonal phase leans against forms in which Hf and Zr lose their eighth bond, so such a form can lie lower. The film is a bulk cell with no surfaces, whose plane is held at this strain from the same composition's stress-free polar phase (positive is tensile). It can stretch and shear out of that plane. The other phases are clamped to that plane, each in the lowest of the orientations that fit it best. One that wasn't found may last in an orientation that fits less well. Values in r²SCAN, PBEsol and LDA are each relaxed again in that functional, on its own lattice. Gaps are between the last filled and the first empty level on four k-points that include Γ, after a search for lower electronic states, and HSE06's are on the r²SCAN+rVV10 structures. Optical permittivities and Born charges are by perturbation theory, on k-points that our DFT code refines. The ions' harmonic response, the stiffness and the Berry phases are by finite differences on the k-point (¼, ¼, ¼).", "definitions": "Permittivities are relative and at fixed strain, stiffnesses are at fixed field, and piezoelectric constants are the proper ones. All are those of one domain, with no part from moving walls, hopping defects or a change of phase. Axes 1, 2 and 3 are x, y and z, which lie along or near each cell's a, b and c. In the polar phase a is the long axis, and c points along the polarisation as counted from the fluorite structure. The tetragonal phase has a cell like the fluorite's, and its fourfold axis is that of its largest shift, which is usually a. d33f is along the normal of the film, with the plane across it clamped. A mean is a third of the trace. Stiffnesses are the slopes of the stress in the strained state, and C13 is that of σ3. The effective polar frequency is that at which one vibration with all the Born charges' strength would give the ions' part of the permittivity. The shifts are means along axis 3, for a field or a strain along it, and linearity is tested only there. Coordinations are Hoppe's effective ones.", "known_errors": ["Mean errors of r²SCAN+rVV10 against measurements at room temperature, with marks that were set beforehand: monoclinic and polar fluorites' static permittivity, 17% on 4 values (mark 25%); bulk yttria-stabilised zirconia's static permittivity, 21% on 4 values (mark 20%) and 44% on 1 change with doping, which misses; doped tetragonal and cubic films' static permittivity, 41% on 6 values (mark 25%), which misses; yttria-stabilised zirconia's optical permittivity, 9% on 1 value (mark 10%).", "For HfO2 and its alloys alone, the sizes were off by these amounts: static permittivity −31 to +145% (8 values).", "For ZrO2 and its alloys alone, the sizes were off by these amounts: static permittivity −11 to +27% (6 values); optical permittivity +9% (1 value).", "Laboratories differ by up to about half on these permittivities. Stiffnesses, piezoelectric constants, strained films and uncompensated vacancies weren't checked against measurements.", "Against denser k-meshes, in one or two doped cells, the semilocal permittivities, stiffnesses and e33 moved by 0.2% at most, and the shears' e by under 2%, but the one k-point splits tetragonal HfO2's two equal principal values by up to 6%.", "In 16 polar cells VASP, along our DFT code's patterns of shifts, differed on average by 2.9% in the ions' part of ε33, 3.7% in e33 and 0.6% in C33.", "In 3 doped hafnias, the standard deviation between two or three quasi-random arrangements was 0 to 2% in the monoclinic phase's mean static permittivity, 1 to 5% in the polar one's, 18 to 39% in the tetragonal one's and 7 to 43% in e33.", "In 5 doped zirconias, the standard deviation between two or three quasi-random arrangements was 0 to 1% in the monoclinic phase's mean static permittivity, 1 to 10% in the polar one's, 2 to 7% in the tetragonal one's and 3 to 32% in e33."], "doubts": ["Some of these results are doubtful; see the notes after them."], "phases": {"polar orthorhombic (Pca2₁)": {"mean_static_permittivity": {"r²SCAN+rVV10": 22.9, "r²SCAN": 23.4, "PBEsol": 24.2, "LDA": 23.4}, "static_permittivity_normal_to_the_film": {"r²SCAN+rVV10": 24.8, "r²SCAN": 25.3, "PBEsol": 26.2, "LDA": 25.1}, "static_permittivity_11_22_33": {"r²SCAN+rVV10": [18.8, 22.6, 27.5], "r²SCAN": [19.2, 23.3, 27.5], "PBEsol": [20.0, 24.3, 28.4], "LDA": [19.0, 23.1, 28.2]}, "mean_optical_permittivity": {"r²SCAN+rVV10": 4.75, "r²SCAN": 4.73, "PBEsol": 5.16, "LDA": 5.17}, "e33_C_per_m2": {"r²SCAN+rVV10": -1.24, "r²SCAN": -1.08, "PBEsol": -1.2, "LDA": -1.39}, "e31_C_per_m2": {"r²SCAN+rVV10": -0.35, "r²SCAN": -0.62, "PBEsol": -0.35, "LDA": 0.12}, "e32_C_per_m2": {"r²SCAN+rVV10": -1.29, "r²SCAN": -1.25, "PBEsol": -1.22, "LDA": -1.2}, "e15_C_per_m2": {"r²SCAN+rVV10": 0.02, "r²SCAN": -0.04, "PBEsol": 0.01, "LDA": 0.09}, "e24_C_per_m2": {"r²SCAN+rVV10": 0.75, "r²SCAN": 0.74, "PBEsol": 0.79, "LDA": 0.84}, "d33f_pm_per_V": {"r²SCAN+rVV10": -3.48, "r²SCAN": -3.99, "PBEsol": -3.6, "LDA": -2.94}, "C11_C22_C33_GPa": {"r²SCAN+rVV10": [390, 405, 407], "r²SCAN": [378, 402, 408], "PBEsol": [374, 387, 389], "LDA": [397, 409, 405]}, "C23_C13_C12_GPa": {"r²SCAN+rVV10": [143, 129, 165], "r²SCAN": [141, 123, 156], "PBEsol": [139, 127, 159], "LDA": [150, 142, 176]}, "C44_C55_C66_GPa": {"r²SCAN+rVV10": [78, 83, 101], "r²SCAN": [77, 78, 98], "PBEsol": [73, 78, 95], "LDA": [75, 84, 100]}, "gap_eV": {"r²SCAN+rVV10": 4.28, "r²SCAN": 4.33, "PBEsol": 3.82, "LDA": 3.81, "HSE06": 5.41}, "lattice_constants_A": {"r²SCAN+rVV10": [5.188, 5.02, 5.038], "r²SCAN": [5.204, 5.032, 5.052], "PBEsol": [5.182, 5.016, 5.033], "LDA": [5.136, 4.978, 4.991]}, "what_explains_them_in_r²SCAN+rVV10": {"angles_deg": [88.4, 88.5, 88.4], "volume_per_cation_site_A3": 32.77, "density_g_per_cm3": 8.055, "by_element": {"Mg": {"coordination": 5.4, "bond_A": 2.075, "bader_charge_e": 1.77, "mean_born_charge_e": 2.28, "shift_against_O_pm_per_MV_per_cm": 0.94, "shift_against_O_pm_per_percent_of_strain": -0.88}, "Hf": {"coordination": 6.6, "bond_A": 2.111, "bader_charge_e": 2.72, "mean_born_charge_e": 5.17, "shift_against_O_pm_per_MV_per_cm": 0.94, "shift_against_O_pm_per_percent_of_strain": -0.97}, "Zr": {"coordination": 6.6, "bond_A": 2.129, "bader_charge_e": 2.68, "mean_born_charge_e": 5.28, "shift_against_O_pm_per_MV_per_cm": 0.98, "shift_against_O_pm_per_percent_of_strain": -0.86}, "O": {"coordination": 3.4, "bond_A": 2.117, "bader_charge_e": -1.36, "mean_born_charge_e": -2.6}}, "mean_stress_in_the_plane_GPa": -7.3, "anions'_mean_polar_shift_A": 0.246, "vacancies'_and_guest_anions'_sites": [{"what": "anion vacancy", "bonded_sites": ["Hf", "Mg", "Zr"], "nearest_dopant_A": 2.1, "nearest_vacancy_A": 3.0}, {"what": "anion vacancy", "bonded_sites": ["Hf", "Mg", "Zr"], "nearest_dopant_A": 2.1, "nearest_vacancy_A": 3.0}], "effective_polar_frequency_per_cm": 304, "ions'_part_of_the_permittivity_33": {"linear": 22.7, "between fields of ±1 MV/cm": 22.8}, "with_the_ions_clamped": {"e33_C_per_m2": 0.54, "C33_GPa": 464}, "ions'_part_of_e33_C_per_m2": {"linear": -1.79, "between strains of ±0.5%": -1.79}}}, "tetragonal (P4₂/nmc)": {"orientation": "It has its fourfold axis at about 55° to the film's normal.", "mean_static_permittivity": {"r²SCAN+rVV10": 35.2, "r²SCAN": 30.9, "PBEsol": 35.5, "LDA": 29.9}, "static_permittivity_normal_to_the_film": {"r²SCAN+rVV10": 28.3, "r²SCAN": 29.1, "PBEsol": 28.6, "LDA": 29.5}, "static_permittivity's_principal_values": {"r²SCAN+rVV10": [20.1, 29.9, 55.7], "r²SCAN": [20.1, 31.0, 41.6], "PBEsol": [21.6, 30.9, 54.1], "LDA": [21.0, 30.1, 38.6]}, "mean_optical_permittivity": {"r²SCAN+rVV10": 4.75, "r²SCAN": 4.71, "PBEsol": 5.15, "LDA": 5.18}, "gap_eV": {"r²SCAN+rVV10": 4.58, "r²SCAN": 4.66, "PBEsol": 4.1, "LDA": 4.04, "HSE06": 5.73}, "lattice_constants_A": {"r²SCAN+rVV10": [5.087, 5.064, 5.155], "r²SCAN": [5.102, 5.079, 5.183], "PBEsol": [5.084, 5.063, 5.15], "LDA": [5.035, 5.017, 5.085]}, "share_of_Hf_and_Zr_with_eight_bonds_of_those_that_vacancies_allow": {"r²SCAN+rVV10": 0.44, "r²SCAN": 0.4, "PBEsol": 0.4, "LDA": 0.67}, "what_explains_them_in_r²SCAN+rVV10": {"angles_deg": [86.7, 88.3, 89.0], "volume_per_cation_site_A3": 33.13, "density_g_per_cm3": 7.967, "by_element": {"Mg": {"coordination": 5.0, "bond_A": 2.075, "bader_charge_e": 1.77, "mean_born_charge_e": 2.27, "shift_against_O_pm_per_MV_per_cm": -0.09}, "Hf": {"coordination": 6.5, "bond_A": 2.123, "bader_charge_e": 2.72, "mean_born_charge_e": 5.16, "shift_against_O_pm_per_MV_per_cm": 0.93}, "Zr": {"coordination": 6.7, "bond_A": 2.149, "bader_charge_e": 2.69, "mean_born_charge_e": 5.25, "shift_against_O_pm_per_MV_per_cm": 0.59}, "O": {"coordination": 3.4, "bond_A": 2.135, "bader_charge_e": -1.37, "mean_born_charge_e": -2.59}}, "mean_stress_in_the_plane_GPa": -1.2, "anions'_mean_tetragonal_shift_along_a_b_c_A": [0.01, 0.01, 0.25], "vacancies'_and_guest_anions'_sites": [{"what": "anion vacancy", "bonded_sites": ["Hf", "Mg", "Zr", "Zr"], "nearest_dopant_A": 2.0, "nearest_vacancy_A": 5.6}, {"what": "anion vacancy", "bonded_sites": ["Hf", "Hf", "Mg", "Zr"], "nearest_dopant_A": 2.0, "nearest_vacancy_A": 5.6}], "effective_polar_frequency_per_cm": 231, "ions'_part_of_the_permittivity_33": {"linear": 16.6, "between fields of ±1 MV/cm": 18.2}}}, "monoclinic (P2₁/c)": {"orientation": "It has its long axis (when stress-free) at about 55° to the film's normal, its twofold axis at about 55° to the film's normal and the normal within its acute angle.", "mean_static_permittivity": {"r²SCAN+rVV10": 21.7, "r²SCAN": 21.3, "PBEsol": 22.0}, "static_permittivity_normal_to_the_film": {"r²SCAN+rVV10": 21.1, "r²SCAN": 20.8, "PBEsol": 21.6}, "static_permittivity's_principal_values": {"r²SCAN+rVV10": [16.9, 21.1, 27.0], "r²SCAN": [16.7, 21.1, 26.2], "PBEsol": [17.5, 21.7, 26.7]}, "mean_optical_permittivity": {"r²SCAN+rVV10": 4.62, "r²SCAN": 4.58, "PBEsol": 5.0}, "gap_eV": {"r²SCAN+rVV10": 4.33, "r²SCAN": 4.38, "PBEsol": 3.87, "HSE06": 5.47}, "lattice_constants_A": {"r²SCAN+rVV10": [5.055, 5.292, 5.132], "r²SCAN": [5.066, 5.321, 5.151], "PBEsol": [5.051, 5.294, 5.133]}, "no_value": {"LDA": "It relaxed to a structure nearer to the tetragonal phase. It ended 0.22 Å rms from the pure tetragonal phase, with 0 atoms over 0.7 Å from its sites, and 14% of the way to the antipolar phase."}, "what_explains_them_in_r²SCAN+rVV10": {"angles_deg": [84.6, 88.9, 86.8], "volume_per_cation_site_A3": 34.11, "density_g_per_cm3": 7.738, "by_element": {"Mg": {"coordination": 5.2, "bond_A": 2.083, "bader_charge_e": 1.77, "mean_born_charge_e": 2.26, "shift_against_O_pm_per_MV_per_cm": 0.95}, "Hf": {"coordination": 6.3, "bond_A": 2.11, "bader_charge_e": 2.72, "mean_born_charge_e": 5.12, "shift_against_O_pm_per_MV_per_cm": 0.88}, "Zr": {"coordination": 6.4, "bond_A": 2.128, "bader_charge_e": 2.68, "mean_born_charge_e": 5.22, "shift_against_O_pm_per_MV_per_cm": 0.94}, "O": {"coordination": 3.3, "bond_A": 2.12, "bader_charge_e": -1.36, "mean_born_charge_e": -2.58}}, "mean_stress_in_the_plane_GPa": -1.8, "vacancies'_and_guest_anions'_sites": [{"what": "anion vacancy", "bonded_sites": ["Hf", "Mg", "Zr"], "nearest_dopant_A": 2.0, "nearest_vacancy_A": 5.6}, {"what": "anion vacancy", "bonded_sites": ["Hf", "Mg", "Zr"], "nearest_dopant_A": 1.9, "nearest_vacancy_A": 5.6}], "effective_polar_frequency_per_cm": 307, "ions'_part_of_the_permittivity_33": {"linear": 21.9, "between fields of ±1 MV/cm": 22.0}}}}, "changes": {"from": "Hf0.5Zr0.5O2 with Mg on 6.25% of the cation sites and compensating vacancies on 3.12% of the O sites, as a (111) film at 0% biaxial strain", "the polar phase's static permittivity normal to the film": {"r²SCAN+rVV10": 1.1, "r²SCAN": 1.3, "PBEsol": 1.4, "LDA": 0.9, "methods_agree_on_the_sign": "yes"}, "the polar phase's e33, in C/m²": {"r²SCAN+rVV10": -0.33, "r²SCAN": -0.26, "PBEsol": -0.31, "LDA": -0.4, "methods_agree_on_the_sign": "yes"}, "the polar phase's d33 with its plane clamped, in pm/V": {"r²SCAN+rVV10": -3.12, "r²SCAN": -3.06, "PBEsol": -3.0, "LDA": -3.42, "methods_agree_on_the_sign": "yes"}, "the tetragonal phase's static permittivity normal to the film, with its fourfold axis at about 55° to the film's normal": {"r²SCAN+rVV10": -2.8, "r²SCAN": -4.7, "PBEsol": -5.1, "LDA": 0.1, "methods_agree_on_the_sign": "too close to tell", "note": "In at least one method the other case's tetragonal cell is far from its pure phase."}, "the monoclinic phase's static permittivity normal to the film, with its long axis (when stress-free) at about 55° to the film's normal, its twofold axis at about 55° to the film's normal and the normal within its acute angle": {"r²SCAN+rVV10": -3.8, "r²SCAN": -1.6, "PBEsol": -2.1, "methods_agree_on_the_sign": "yes", "note": "In at least one method the other case's monoclinic cell is far from its pure phase."}}, "r²SCAN+rVV10_structure_of_the_polar_phase": {"cell_A": [[10.374, 0.15, 0.122], [0.143, 10.039, 0.122], [0.143, 0.15, 10.074]], "fractional_positions": {"Mg": "0.9779 0.9597 0.0063; 0.7609 0.4997 0.7396", "Hf": "0.9839 0.9928 0.5039; 0.0147 0.7584 0.2526; 0.9802 0.4990 0.5028; 0.0255 0.2788 0.7439; 0.7325 0.7558 0.4945; 0.7350 0.2632 0.5098; 0.5154 0.7550 0.7492; 0.5167 0.7586 0.2500; 0.4949 0.4920 0.9994; 0.4863 0.4921 0.4986; 0.5254 0.2643 0.7547; 0.2605 0.9848 0.2545; 0.2294 0.7604 0.0016; 0.2317 0.7604 0.5036; 0.2546 0.2592 0.9842", "Zr": "0.0087 0.7577 0.7545; 0.9849 0.4873 0.9982; 0.0117 0.2636 0.2675; 0.7450 0.9832 0.7392; 0.7685 0.9900 0.2414; 0.7344 0.7549 0.9924; 0.7651 0.4910 0.2508; 0.7437 0.2561 0.0027; 0.4801 0.9933 0.0041; 0.4818 0.9914 0.5000; 0.5201 0.2565 0.2538; 0.2544 0.9896 0.7576; 0.2715 0.4998 0.7478; 0.2658 0.4927 0.2429; 0.2389 0.2587 0.4980", "O": "0.8617 0.8808 0.8690; 0.8775 0.8540 0.6208; 0.8682 0.8590 0.3747; 0.8768 0.8352 0.1255; 0.9330 0.5877 0.8254; 0.8151 0.5916 0.5618; 0.9337 0.5877 0.3176; 0.8147 0.5821 0.0659; 0.8935 0.3252 0.8865; 0.8828 0.3588 0.6287; 0.8677 0.3566 0.3833; 0.8872 0.3537 0.1330; 0.8290 0.0996 0.5899; 0.9337 0.0911 0.3271; 0.8483 0.0941 0.0738; 0.6021 0.8976 0.8695; 0.6277 0.8882 0.6181; 0.6144 0.8944 0.3691; 0.6327 0.8935 0.1195; 0.6848 0.6691 0.8145; 0.5610 0.6615 0.5631; 0.6840 0.6615 0.3176; 0.5663 0.6603 0.0697; 0.6257 0.3901 0.8777; 0.6300 0.3950 0.6252; 0.6189 0.3917 0.3766; 0.6371 0.3917 0.1275; 0.6905 0.1535 0.8291; 0.5751 0.1481 0.5868; 0.6856 0.1553 0.3321; 0.5752 0.1507 0.0795; 0.3621 0.8585 0.8770; 0.3766 0.8550 0.6272; 0.3674 0.8523 0.3773; 0.3796 0.8531 0.1264; 0.4373 0.5889 0.8172; 0.3172 0.5892 0.5647; 0.4348 0.5855 0.3112; 0.3176 0.5857 0.0623; 0.3785 0.3633 0.8720; 0.3863 0.3516 0.6236; 0.3681 0.3569 0.3719; 0.3911 0.3522 0.1193; 0.4114 0.1101 0.8374; 0.3175 0.0929 0.5811; 0.4266 0.0908 0.3240; 0.3038 0.0910 0.0803; 0.1084 0.8880 0.8785; 0.1284 0.8968 0.6279; 0.1156 0.8920 0.3788; 0.1297 0.8942 0.1297; 0.1861 0.6651 0.8190; 0.0656 0.6616 0.5721; 0.1864 0.6600 0.3227; 0.0728 0.6460 0.0795; 0.1328 0.3997 0.8694; 0.1354 0.3988 0.6219; 0.1165 0.3973 0.3733; 0.1351 0.3547 0.1181; 0.1458 0.1462 0.8524; 0.0709 0.1569 0.5830; 0.1781 0.1543 0.3273"}}, "notes_on_the_results": {"doubts": ["In every method the tetragonal cell has distorted with the cell's own period, and only 40 to 67% of the Hf and Zr that could have eight bonds keep them. That can halve its permittivity.", "In every method the monoclinic cell lies 37 to 43% of the way from the pure phase to the tetragonal phase, so its permittivity can be far from an undistorted one's."]}, "run_times": ["one phase's search with PET-MAD, and its r²SCAN+rVV10 relaxations in our DFT code, 3 runs (94 atoms): 1,218 to 1,842 s each on 4 vCPUs (AMD EPYC).", "one phase's search with PET-MAD, and its r²SCAN+rVV10 relaxations in our DFT code, 3 runs (94 atoms): 1,594 to 2,554 s each on 8 vCPUs (AMD EPYC).", "one phase's r²SCAN+rVV10 relaxations in our DFT code as a clamped film, with starts and steps from PET-MAD, 3 runs (94 atoms): 226 to 1,175 s each on 8 vCPUs (AMD EPYC, Intel Xeon).", "r²SCAN+rVV10 relaxations and responses to fields and strains, for 3 phases, in our DFT code (94 atoms): 4,732 s on 16 vCPUs (Intel Xeon 6975P-C).", "the phases relaxed again in r²SCAN, in our DFT code, with steps from PET-MAD (94 atoms): 313 s on 8 vCPUs (Intel Xeon).", "r²SCAN relaxations and responses to fields and strains, for 3 phases, in our DFT code (94 atoms): 4,380 s on 16 vCPUs (Intel Xeon).", "the phases relaxed again in PBEsol, in our DFT code, with steps from PET-MAD (94 atoms): 268 s on 8 vCPUs (Intel Xeon).", "PBEsol relaxations and responses to fields and strains, for 3 phases, in our DFT code (94 atoms): 1,738 s on 16 vCPUs (Intel Xeon).", "the phases relaxed again in LDA, in our DFT code, with steps from PET-MAD (94 atoms): 268 s on 8 vCPUs (Intel Xeon).", "LDA relaxations and responses to fields and strains, for 2 phases, in our DFT code (94 atoms): 1,793 s on 16 vCPUs (Intel Xeon).", "HSE06 single points in our DFT code, with a search for lower electronic states (94 atoms): 29 s on one H100."]}